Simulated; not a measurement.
{"formula": "BaZnO2", "space_group": "Pna2_1", "property": "phonon spectrum", "method": {"name": "harmonic phonons by finite displacements in r²SCAN", "program": "Our DFT code for the forces and phonopy 4.13 for the interpolation, with our own scripts for the force constants and sums", "known_error": "In our tests of r²SCAN, 11 of 136 crystals with a measured structure had an imaginary mode, and in 7 crystals whose lowest mode was at 20i to 73i cm⁻¹, VASP's lay within 9 cm⁻¹ of it."}, "notes": ["The force constants are from frozen waves at 8 distinct wavevectors, on a superlattice that is at least 11 Å across.", "The LO–TO splitting is from Born charges and ε∞ found by perturbation theory in our DFT code with r²SCAN.", "The optical frequencies at Γ are without the shift of the longitudinal modes.", "The zone's boundary is listed only where a wave doubles the cell.", "The dispersion's lines are in the reciprocal axes of the conventional cell, and run from Γ up to the wave that doubles the primitive cell. A point with * is interpolated, which is least sure for the lowest branches, and can make a real mode imaginary. At ζ = 0 the longitudinal modes have their shift for that direction.", "A negative frequency is an imaginary one.", "Wavevectors q are in the reciprocal axes of the conventional cell.", "The remaining notes are on the crystal's structure and ground state.", "The gap in r²SCAN is typically 20 to 30% too narrow, by our tests."], "caution": "Some of these results are doubtful; see the notes after them.", "values": {"has_imaginary_modes": true, "most_imaginary_frequency_cm-1": -15, "most_imaginary_at": "Γ", "highest_frequency_cm-1": 596, "optical_frequencies_at_gamma_cm-1": [-15, 50, 55, 58, 71, 89, 97, 99, 107, 126, 130, 133, 136, 137, 162, 166, 189, 190, 193, 203, 205, 220, 223, 238, 245, 264, 271, 283, 301, 305, 309, 318, 330, 361, 365, 385, 395, 442, 465, 469, 498, 515, 534, 587, 592], "highest_longitudinal_frequency_at_gamma_cm-1": 596, "frequencies_at_zone_boundary_cm-1": {"q = (1/2, 0, 0)": [-15, -15, 42, 42, 52, 52, 78, 78, 83, 83, 89, 89, 135, 135, 138, 138, 146, 146, 182, 182, 187, 187, 199, 199, 222, 222, 252, 252, 272, 272, 299, 299, 303, 303, 335, 335, 371, 371, 406, 406, 459, 459, 505, 505, 532, 532, 593, 593], "q = (0, 1/2, 1/2)": [14, 14, 49, 49, 67, 67, 72, 72, 78, 78, 97, 97, 126, 126, 141, 141, 154, 154, 162, 162, 197, 197, 211, 211, 232, 232, 255, 255, 277, 277, 294, 294, 323, 323, 332, 332, 367, 367, 418, 418, 453, 453, 479, 479, 568, 568, 578, 578], "q = (1/2, 0, 1/2)": [22, 22, 22, 22, 65, 65, 65, 65, 87, 87, 87, 87, 125, 125, 125, 125, 167, 167, 167, 167, 195, 195, 195, 195, 245, 245, 245, 245, 288, 288, 288, 288, 328, 328, 328, 328, 399, 399, 399, 399, 464, 464, 464, 464, 576, 576, 576, 576], "q = (0, 0, 1/2)": [22, 22, 30, 30, 54, 54, 54, 54, 92, 92, 99, 99, 130, 130, 137, 137, 139, 139, 173, 173, 189, 189, 214, 214, 243, 243, 252, 252, 271, 271, 290, 290, 328, 328, 328, 328, 383, 383, 404, 404, 461, 461, 468, 468, 574, 574, 577, 577], "q = (1/2, 1/2, 1/2)": [33, 33, 53, 53, 64, 64, 65, 65, 82, 82, 96, 96, 124, 124, 127, 127, 164, 164, 178, 178, 189, 189, 191, 191, 244, 244, 249, 249, 272, 272, 304, 304, 327, 327, 335, 335, 388, 388, 406, 406, 450, 450, 477, 477, 568, 568, 580, 580], "q = (1/2, 1/2, 0)": [40, 40, 43, 43, 60, 60, 73, 73, 91, 91, 92, 92, 135, 135, 139, 139, 161, 161, 167, 167, 190, 190, 193, 193, 240, 240, 244, 244, 274, 274, 283, 283, 311, 311, 342, 342, 355, 355, 418, 418, 463, 463, 494, 494, 531, 531, 594, 594], "q = (0, 1/2, 0)": [43, 43, 46, 46, 70, 70, 86, 86, 90, 90, 99, 99, 125, 125, 133, 133, 142, 142, 183, 183, 196, 196, 203, 203, 230, 230, 236, 236, 272, 272, 303, 303, 317, 317, 334, 334, 344, 344, 429, 429, 452, 452, 509, 509, 520, 520, 592, 592]}, "dispersion_cm-1": {"(ζ, 0, 0)": {"ζ = 0": [-15, 0, 0, 0, 50, 55, 58, 71, 90, 97, 99, 107, 126, 131, 133, 136, 141, 162, 166, 189, 190, 193, 203, 205, 220, 223, 238, 264, 266, 275, 283, 301, 305, 309, 330, 361, 365, 385, 393, 410, 442, 469, 498, 515, 530, 534, 590, 592], "ζ = 1/4*": [11, 22, 32, 36, 51, 58, 64, 76, 79, 89, 89, 94, 126, 133, 136, 137, 143, 166, 168, 186, 190, 197, 198, 200, 221, 221, 243, 262, 267, 279, 284, 298, 303, 312, 329, 351, 366, 381, 395, 410, 450, 465, 500, 512, 531, 533, 591, 593], "ζ = 1/2": [-15, -15, 42, 42, 52, 52, 78, 78, 83, 83, 89, 89, 135, 135, 138, 138, 146, 146, 182, 182, 187, 187, 199, 199, 222, 222, 252, 252, 272, 272, 299, 299, 303, 303, 335, 335, 371, 371, 406, 406, 459, 459, 505, 505, 532, 532, 593, 593]}, "(0, ζ, 0)": {"ζ = 0": [-15, 0, 0, 0, 50, 55, 58, 71, 89, 97, 99, 107, 126, 131, 136, 137, 145, 162, 166, 189, 190, 203, 203, 211, 220, 223, 240, 245, 264, 271, 283, 301, 306, 309, 318, 361, 364, 385, 395, 433, 442, 465, 498, 510, 515, 534, 587, 596], "ζ = 1/4*": [19, 24, 43, 44, 60, 60, 74, 75, 88, 90, 98, 102, 131, 132, 134, 139, 142, 146, 175, 188, 192, 202, 205, 205, 224, 226, 237, 244, 267, 272, 293, 303, 310, 311, 320, 351, 358, 362, 414, 434, 445, 460, 502, 512, 514, 529, 589, 595], "ζ = 1/2": [43, 43, 46, 46, 70, 70, 86, 86, 90, 90, 99, 99, 125, 125, 133, 133, 142, 142, 183, 183, 196, 196, 203, 203, 230, 230, 236, 236, 272, 272, 303, 303, 317, 317, 334, 334, 344, 344, 429, 429, 452, 452, 509, 509, 520, 520, 592, 592]}, "(0, 0, ζ)": {"ζ = 0": [-15, 0, 0, 0, 50, 56, 60, 71, 89, 97, 99, 107, 126, 133, 136, 137, 144, 162, 166, 190, 190, 193, 203, 205, 223, 238, 239, 245, 269, 271, 283, 305, 309, 318, 330, 361, 365, 385, 395, 395, 460, 465, 469, 498, 534, 558, 587, 592], "ζ = 1/4*": [-7, 24, 27, 46, 47, 58, 58, 72, 74, 82, 100, 104, 122, 131, 136, 137, 142, 161, 167, 184, 188, 190, 208, 211, 229, 244, 247, 252, 269, 270, 285, 298, 317, 320, 330, 347, 373, 385, 398, 403, 460, 463, 467, 480, 554, 563, 584, 589], "ζ = 1/2": [22, 22, 30, 30, 54, 54, 54, 54, 92, 92, 99, 99, 130, 130, 137, 137, 139, 139, 173, 173, 189, 189, 214, 214, 243, 243, 252, 252, 271, 271, 290, 290, 328, 328, 328, 328, 383, 383, 404, 404, 461, 461, 468, 468, 574, 574, 577, 577]}}, "density_of_states": {"bin_width_cm-1": 40, "percent_of_modes": [5, 11, 8, 12, 11, 6, 9, 7, 7, 4, 4, 6, 2, 3, 6], "percent_imaginary": 0.2}, "mean_frequency_cm-1": null, "zero_point_energy_meV_per_atom": null, "vibrational_entropy_J_per_K_mol_atoms": null, "isochoric_heat_capacity_J_per_K_mol_atoms": null}, "structure": {"cell": {"a": 6.34, "b": 7.34, "c": 5.863}, "sites": [["Ba", "4a", 0.1419, 0.1114, 0], ["Zn", "4a", 0.0762, 0.633, 0.0057], ["O", "4a", 0.0027, 0.4168, 0.8245], ["O", "4a", 0.1166, 0.1587, 0.4446]], "relaxed_in": "r²SCAN", "starting_structure": "a calculated one from the Alexandria database"}, "ground_state": {"method": "r²SCAN", "program": "our DFT code", "energy_above_hull_meV_per_atom": 79, "magnetic_order": "none"}, "notes_on_the_results": {"notes": ["There are imaginary modes at 2 of the 8 wavevectors that were calculated. The lowest calculated mode is 15i cm⁻¹ at Γ. It has 68% of its kinetic energy on Ba, 17% on Zn and 15% on O. O moves furthest. So the crystal would probably distort at 0 K, unless zero-point motion prevents it. Heat can make such a structure stable, which harmonic phonons can't show.", "The sums over the modes don't count as values, since they need every mode to be real. With every imaginary mode, which is 0.2% of all, taken as a real one of the same size, the sums over the zone give a mean frequency of 247 cm⁻¹, a zero-point energy of 45.9 meV per atom, and at 298 K an entropy of 29.6 and a heat capacity of 21.5 J/(K·mol of atoms). The lowest gap in the spectrum runs from 107 to 122 cm⁻¹.", "The remaining notes are on the crystal's structure and ground state.", "The crystal lies 79 meV per atom above another structure of this formula, a measured one (COD 1540010) in space group P3_121."]}, "run_times": {"this_property": ["Our DFT code, r²SCAN single point, 25 runs (16 atoms, 64 k-points): 23 to 61 s each on 4 vCPUs, summing to 12 min.", "Our DFT code, r²SCAN single point, 85 runs (32 atoms, 32 k-points): 9 to 21 s each on 16 vCPUs (AMD EPYC), summing to 23 min.", "Our DFT code, r²SCAN DFPT permittivity and Born charges with their ground state (16 atoms, 72 k-points, further k-points of its own for the field's response): 20 s on 16 vCPUs (AMD EPYC).", "phonopy, phonon spectrum and thermal properties from given force constants (16 atoms): 3 s on 4 vCPUs (AMD EPYC).", "phonopy, phonon density of states from given force constants (16 atoms): 2 s on 4 vCPUs (AMD EPYC).", "phonopy, phonon dispersion from given force constants (16 atoms): 1 s on 4 vCPUs (AMD EPYC).", "Together these used 7.2 vCPU-hours."]}}